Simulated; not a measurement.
{"series": "the reactions of one bond (at Hf166–O197, one of the stack's own Hf–O bonds) in a stack of amorphous HfO₂ on amorphous In₂O₃, by the reagent", "what_changes": "the reagent", "about": "These values are gathered from the members' own records, and the series may have further members that aren't given here. A pair of members is compared in the methods that have both. The methods disagree on it if two put it in opposite orders, each by more than any stated margin, and it's otherwise too close to tell if one is within that margin. Signs are counted likewise. A percentage is null where the mean size is within the margin. Agreement between methods doesn't show that they're right.", "quantities": [{"quantity": "the barrier from the start, in eV", "methods_and_checks": ["Plane-wave PAW DFT, with waves that fade out about a cutoff of 510 eV and end at 561, the one k-point (¼, ¼, ¼) and 0.01 eV of Gaussian smearing. A learned potential proposed each route, and r²SCAN and HSE06 each relaxed its ends and its elastic band, unless a member's note says otherwise. The other hybrids are single points on HSE06's path, and the other functionals on r²SCAN's. Each member has its own lowest route, so the partner atoms can differ, as well as what the series changes. A route has a start and an end. Each is this route's own local minimum, with the reactants or the products side by side, and their lowest form can lie well under it. Against 10 measured activation energies of H₂'s reaction with dangling bonds and of the H's loss, with zero-point terms, HSE06 was 0.35 eV off on average (16% of their size). That missed our marks, but beat predicting no change between like cases. The others' mean misses were: HISS 0.36 eV (17%), r²SCAN 0.39 eV (18%). At the Si and Ge of a channel, its barriers counted from H₂ in the gas were on average 0.33 eV too low (21%), and its energies to free an H atom 0.48 eV too high (18%). Some of the measured barriers count from H₂ dissolved in the oxide, which could move that first error by 0.1 eV (6%) either way. Those are all in Si, SiGe, SiC or SiO₂, and no other material's, passivant's or step's energy was checked."], "members": [{"member": "H₂", "note": "The step is Hf–O + H₂ → Hf–H + H–O. In HSE06 and r²SCAN the program warned that an end may lie above its minimum, which would make the barrier from it too low. In HSE06 the path passes a well of at least 0.58 eV, so it is more than one step, and only one of its tops was climbed. In HSE06 the path dips at least 0.58 eV under its end on that side of the top, so the barrier from that dip is higher. In r²SCAN the path dips at least 0.07 eV under its end on that side of the top, so the barrier from that dip is higher. In r²SCAN another route's end, with the products placed otherwise, lies 0.31 eV under this one's, so the barrier from there is that much higher. The two paths differ in whether O129–Hf131 and Hf169–O183 change, so some of the functionals' spread may come from that.", "HSE06": 1.15, "HISS": 1.09, "r²SCAN": 1.36, "r²SCAN+rVV10": 1.38, "RPBE": 1.61}, {"member": "H₂O", "note": "The step is Hf–O + H₂O → Hf–OH + H–O. In HSE06 and r²SCAN no part of the molecule ends on the bond's own Hf166. In HSE06 and r²SCAN an atom over 5 Å away moves by over 0.4 Å between the ends, so the energies may include a change in the stack itself. The two paths differ in whether In34–O86, In13–O90, In29–O116 and Hf169–O218 change, so some of the functionals' spread may come from that.", "HSE06": 1.4, "HISS": 1.53, "r²SCAN": 1.32, "r²SCAN+rVV10": 1.3, "RPBE": 1.08}], "agreement": {"margin": 0.05, "all methods": {"on_each_member's_sign": {"agree": 2, "disagree": 0}, "on_each_pair's_order": {"agree": 0, "disagree": 1}}, "HISS against HSE06": {"on_each_member's_sign": {"agree": 2, "disagree": 0}, "on_each_pair's_order": {"agree": 1, "disagree": 0}, "mean_difference": 0.035, "mean_absolute_difference_as_percent_of_the_mean_size": 7.5, "mean_absolute_difference_in_changes_between_members_as_percent_of_their_mean_size": 76.0}, "r²SCAN against HSE06": {"on_each_member's_sign": {"agree": 2, "disagree": 0}, "on_each_pair's_order": {"agree": 0, "disagree": 0, "too_close_to_tell": 1}, "mean_difference": 0.065, "mean_absolute_difference_as_percent_of_the_mean_size": 11.4, "mean_absolute_difference_in_changes_between_members_as_percent_of_their_mean_size": 116.0}, "r²SCAN+rVV10 against HSE06": {"on_each_member's_sign": {"agree": 2, "disagree": 0}, "on_each_pair's_order": {"agree": 0, "disagree": 1}, "mean_difference": 0.065, "mean_absolute_difference_as_percent_of_the_mean_size": 12.9, "mean_absolute_difference_in_changes_between_members_as_percent_of_their_mean_size": 132.0}, "RPBE against HSE06": {"on_each_member's_sign": {"agree": 2, "disagree": 0}, "on_each_pair's_order": {"agree": 0, "disagree": 1}, "mean_difference": 0.07, "mean_absolute_difference_as_percent_of_the_mean_size": 30.6, "mean_absolute_difference_in_changes_between_members_as_percent_of_their_mean_size": 312.0}}}, {"quantity": "the reverse barrier, in eV", "methods_and_checks": ["Plane-wave PAW DFT, with waves that fade out about a cutoff of 510 eV and end at 561, the one k-point (¼, ¼, ¼) and 0.01 eV of Gaussian smearing. A learned potential proposed each route, and r²SCAN and HSE06 each relaxed its ends and its elastic band, unless a member's note says otherwise. The other hybrids are single points on HSE06's path, and the other functionals on r²SCAN's. Each member has its own lowest route, so the partner atoms can differ, as well as what the series changes. A route has a start and an end. Each is this route's own local minimum, with the reactants or the products side by side, and their lowest form can lie well under it. Against 10 measured activation energies of H₂'s reaction with dangling bonds and of the H's loss, with zero-point terms, HSE06 was 0.35 eV off on average (16% of their size). That missed our marks, but beat predicting no change between like cases. The others' mean misses were: HISS 0.36 eV (17%), r²SCAN 0.39 eV (18%). At the Si and Ge of a channel, its barriers counted from H₂ in the gas were on average 0.33 eV too low (21%), and its energies to free an H atom 0.48 eV too high (18%). Some of the measured barriers count from H₂ dissolved in the oxide, which could move that first error by 0.1 eV (6%) either way. Those are all in Si, SiGe, SiC or SiO₂, and no other material's, passivant's or step's energy was checked."], "members": [{"member": "H₂", "note": "The step is Hf–O + H₂ → Hf–H + H–O. In HSE06 and r²SCAN the program warned that an end may lie above its minimum, which would make the barrier from it too low. In HSE06 the path passes a well of at least 0.58 eV, so it is more than one step, and only one of its tops was climbed. In HSE06 the path dips at least 0.58 eV under its end on that side of the top, so the barrier from that dip is higher. In r²SCAN the path dips at least 0.07 eV under its end on that side of the top, so the barrier from that dip is higher. In r²SCAN another route's end, with the products placed otherwise, lies 0.31 eV under this one's, so the barrier from there is that much higher. The two paths differ in whether O129–Hf131 and Hf169–O183 change, so some of the functionals' spread may come from that.", "HSE06": 0.46, "HISS": 0.43, "r²SCAN": 0.43, "r²SCAN+rVV10": 0.44, "RPBE": 0.58}, {"member": "H₂O", "note": "The step is Hf–O + H₂O → Hf–OH + H–O. In HSE06 and r²SCAN no part of the molecule ends on the bond's own Hf166. In HSE06 and r²SCAN an atom over 5 Å away moves by over 0.4 Å between the ends, so the energies may include a change in the stack itself. The two paths differ in whether In34–O86, In13–O90, In29–O116 and Hf169–O218 change, so some of the functionals' spread may come from that.", "HSE06": 1.38, "HISS": 1.48, "r²SCAN": 1.36, "r²SCAN+rVV10": 1.37, "RPBE": 1.33}], "agreement": {"margin": 0.05, "all methods": {"on_each_member's_sign": {"agree": 2, "disagree": 0}, "on_each_pair's_order": {"agree": 1, "disagree": 0}}, "HISS against HSE06": {"on_each_member's_sign": {"agree": 2, "disagree": 0}, "on_each_pair's_order": {"agree": 1, "disagree": 0}, "mean_difference": 0.035, "mean_absolute_difference_as_percent_of_the_mean_size": 7.1, "mean_absolute_difference_in_changes_between_members_as_percent_of_their_mean_size": 14.1}, "r²SCAN against HSE06": {"on_each_member's_sign": {"agree": 2, "disagree": 0}, "on_each_pair's_order": {"agree": 1, "disagree": 0}, "mean_difference": -0.025, "mean_absolute_difference_as_percent_of_the_mean_size": 2.7, "mean_absolute_difference_in_changes_between_members_as_percent_of_their_mean_size": 1.1}, "r²SCAN+rVV10 against HSE06": {"on_each_member's_sign": {"agree": 2, "disagree": 0}, "on_each_pair's_order": {"agree": 1, "disagree": 0}, "mean_difference": -0.015, "mean_absolute_difference_as_percent_of_the_mean_size": 1.6, "mean_absolute_difference_in_changes_between_members_as_percent_of_their_mean_size": 1.1}, "RPBE against HSE06": {"on_each_member's_sign": {"agree": 2, "disagree": 0}, "on_each_pair's_order": {"agree": 1, "disagree": 0}, "mean_difference": 0.035, "mean_absolute_difference_as_percent_of_the_mean_size": 9.2, "mean_absolute_difference_in_changes_between_members_as_percent_of_their_mean_size": 18.5}}}, {"quantity": "the reaction energy, in eV", "methods_and_checks": ["Plane-wave PAW DFT, with waves that fade out about a cutoff of 510 eV and end at 561, the one k-point (¼, ¼, ¼) and 0.01 eV of Gaussian smearing. A learned potential proposed each route, and r²SCAN and HSE06 each relaxed its ends and its elastic band, unless a member's note says otherwise. The other hybrids are single points on HSE06's path, and the other functionals on r²SCAN's. Each member has its own lowest route, so the partner atoms can differ, as well as what the series changes. A route has a start and an end. Each is this route's own local minimum, with the reactants or the products side by side, and their lowest form can lie well under it. Against 10 measured activation energies of H₂'s reaction with dangling bonds and of the H's loss, with zero-point terms, HSE06 was 0.35 eV off on average (16% of their size). That missed our marks, but beat predicting no change between like cases. The others' mean misses were: HISS 0.36 eV (17%), r²SCAN 0.39 eV (18%). At the Si and Ge of a channel, its barriers counted from H₂ in the gas were on average 0.33 eV too low (21%), and its energies to free an H atom 0.48 eV too high (18%). Some of the measured barriers count from H₂ dissolved in the oxide, which could move that first error by 0.1 eV (6%) either way. Those are all in Si, SiGe, SiC or SiO₂, and no other material's, passivant's or step's energy was checked."], "members": [{"member": "H₂", "note": "The step is Hf–O + H₂ → Hf–H + H–O. In HSE06 and r²SCAN the program warned that an end may lie above its minimum, which would make the barrier from it too low. In HSE06 the path passes a well of at least 0.58 eV, so it is more than one step, and only one of its tops was climbed. In HSE06 the path dips at least 0.58 eV under its end on that side of the top, so the barrier from that dip is higher. In r²SCAN the path dips at least 0.07 eV under its end on that side of the top, so the barrier from that dip is higher. In r²SCAN another route's end, with the products placed otherwise, lies 0.31 eV under this one's, so the barrier from there is that much higher. The two paths differ in whether O129–Hf131 and Hf169–O183 change, so some of the functionals' spread may come from that.", "HSE06": 0.69, "HISS": 0.66, "r²SCAN": 0.93, "r²SCAN+rVV10": 0.94, "RPBE": 1.04}, {"member": "H₂O", "note": "The step is Hf–O + H₂O → Hf–OH + H–O. In HSE06 and r²SCAN no part of the molecule ends on the bond's own Hf166. In HSE06 and r²SCAN an atom over 5 Å away moves by over 0.4 Å between the ends, so the energies may include a change in the stack itself. The two paths differ in whether In34–O86, In13–O90, In29–O116 and Hf169–O218 change, so some of the functionals' spread may come from that.", "HSE06": 0.02, "HISS": 0.05, "r²SCAN": -0.05, "r²SCAN+rVV10": -0.07, "RPBE": -0.25}], "agreement": {"margin": 0.05, "all methods": {"on_each_member's_sign": {"agree": 1, "disagree": 0, "too_close_to_tell": 1}, "on_each_pair's_order": {"agree": 1, "disagree": 0}}, "HISS against HSE06": {"on_each_member's_sign": {"agree": 1, "disagree": 0, "too_close_to_tell": 1}, "on_each_pair's_order": {"agree": 1, "disagree": 0}, "mean_difference": 0.0, "mean_absolute_difference_as_percent_of_the_mean_size": 8.5, "mean_absolute_difference_in_changes_between_members_as_percent_of_their_mean_size": 9.0}, "r²SCAN against HSE06": {"on_each_member's_sign": {"agree": 1, "disagree": 0, "too_close_to_tell": 1}, "on_each_pair's_order": {"agree": 1, "disagree": 0}, "mean_difference": 0.085, "mean_absolute_difference_as_percent_of_the_mean_size": 43.7, "mean_absolute_difference_in_changes_between_members_as_percent_of_their_mean_size": 46.3}, "r²SCAN+rVV10 against HSE06": {"on_each_member's_sign": {"agree": 1, "disagree": 0, "too_close_to_tell": 1}, "on_each_pair's_order": {"agree": 1, "disagree": 0}, "mean_difference": 0.08, "mean_absolute_difference_as_percent_of_the_mean_size": 47.9, "mean_absolute_difference_in_changes_between_members_as_percent_of_their_mean_size": 50.7}, "RPBE against HSE06": {"on_each_member's_sign": {"agree": 1, "disagree": 0, "too_close_to_tell": 1}, "on_each_pair's_order": {"agree": 1, "disagree": 0}, "mean_difference": 0.04, "mean_absolute_difference_as_percent_of_the_mean_size": 87.3, "mean_absolute_difference_in_changes_between_members_as_percent_of_their_mean_size": 92.5}}}, {"quantity": "the top's height over the separated reactants, with the site neutral, any molecule in the gas and any carrier at the band edge of amorphous In₂O₃, in eV", "methods_and_checks": ["Plane-wave PAW DFT, with waves that fade out about a cutoff of 510 eV and end at 561, the one k-point (¼, ¼, ¼) and 0.01 eV of Gaussian smearing. A learned potential proposed each route, and r²SCAN and HSE06 each relaxed its ends and its elastic band, unless a member's note says otherwise. The other hybrids are single points on HSE06's path, and the other functionals on r²SCAN's. Each member has its own lowest route, so the partner atoms can differ, as well as what the series changes. A route has a start and an end. Each is this route's own local minimum, with the reactants or the products side by side, and their lowest form can lie well under it. Against 10 measured activation energies of H₂'s reaction with dangling bonds and of the H's loss, with zero-point terms, HSE06 was 0.35 eV off on average (16% of their size). That missed our marks, but beat predicting no change between like cases. The others' mean misses were: HISS 0.36 eV (17%), r²SCAN 0.39 eV (18%). At the Si and Ge of a channel, its barriers counted from H₂ in the gas were on average 0.33 eV too low (21%), and its energies to free an H atom 0.48 eV too high (18%). Some of the measured barriers count from H₂ dissolved in the oxide, which could move that first error by 0.1 eV (6%) either way. Those are all in Si, SiGe, SiC or SiO₂, and no other material's, passivant's or step's energy was checked."], "members": [{"member": "H₂", "note": "The step is Hf–O + H₂ → Hf–H + H–O. In HSE06 and r²SCAN the program warned that an end may lie above its minimum, which would make the barrier from it too low. In HSE06 the path passes a well of at least 0.58 eV, so it is more than one step, and only one of its tops was climbed. In HSE06 the path dips at least 0.58 eV under its end on that side of the top, so the barrier from that dip is higher. In r²SCAN the path dips at least 0.07 eV under its end on that side of the top, so the barrier from that dip is higher. In r²SCAN another route's end, with the products placed otherwise, lies 0.31 eV under this one's, so the barrier from there is that much higher. The two paths differ in whether O129–Hf131 and Hf169–O183 change, so some of the functionals' spread may come from that.", "HSE06": 1.74, "HISS": 1.6, "r²SCAN": 1.84, "r²SCAN+rVV10": 1.74, "RPBE": 2.58}, {"member": "H₂O", "note": "The step is Hf–O + H₂O → Hf–OH + H–O. In HSE06 and r²SCAN no part of the molecule ends on the bond's own Hf166. In HSE06 and r²SCAN an atom over 5 Å away moves by over 0.4 Å between the ends, so the energies may include a change in the stack itself. The two paths differ in whether In34–O86, In13–O90, In29–O116 and Hf169–O218 change, so some of the functionals' spread may come from that.", "HSE06": 1.52, "HISS": 1.39, "r²SCAN": 1.22, "r²SCAN+rVV10": 0.93, "RPBE": 2.4}], "agreement": {"margin": 0.05, "all methods": {"on_each_member's_sign": {"agree": 2, "disagree": 0}, "on_each_pair's_order": {"agree": 1, "disagree": 0}}, "HISS against HSE06": {"on_each_member's_sign": {"agree": 2, "disagree": 0}, "on_each_pair's_order": {"agree": 1, "disagree": 0}, "mean_difference": -0.135, "mean_absolute_difference_as_percent_of_the_mean_size": 8.3, "mean_absolute_difference_in_changes_between_members_as_percent_of_their_mean_size": 4.5}, "r²SCAN against HSE06": {"on_each_member's_sign": {"agree": 2, "disagree": 0}, "on_each_pair's_order": {"agree": 1, "disagree": 0}, "mean_difference": -0.1, "mean_absolute_difference_as_percent_of_the_mean_size": 12.3, "mean_absolute_difference_in_changes_between_members_as_percent_of_their_mean_size": 181.8}, "r²SCAN+rVV10 against HSE06": {"on_each_member's_sign": {"agree": 2, "disagree": 0}, "on_each_pair's_order": {"agree": 1, "disagree": 0}, "mean_difference": -0.295, "mean_absolute_difference_as_percent_of_the_mean_size": 18.1, "mean_absolute_difference_in_changes_between_members_as_percent_of_their_mean_size": 268.2}, "RPBE against HSE06": {"on_each_member's_sign": {"agree": 2, "disagree": 0}, "on_each_pair's_order": {"agree": 1, "disagree": 0}, "mean_difference": 0.86, "mean_absolute_difference_as_percent_of_the_mean_size": 52.8, "mean_absolute_difference_in_changes_between_members_as_percent_of_their_mean_size": 18.2}}}]}